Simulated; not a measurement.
{"formula": "Au12Zn5Al2", "space_group": "C2/m", "property": "orbital make-up of the electronic states", "method": {"name": "r²SCAN, with Löwdin's projections of the states", "program": "our DFT code", "known_error": "In our tests on 61 crystals, our DFT code and VASP agreed within 0.05 eV on a centre and 1 point on a share nine times in ten, but another choice of orbitals often changes a share by 10 to 60% of itself, and typically moves a centre by 0.1 eV, or by 0.3 for an early metal's d and 0.7 for a metal's p."}, "notes": ["Our DFT code projects the states on free atoms' orbitals, made orthogonal by Löwdin's method, and our own script averages over energy, so counts and shares are approximate.", "A shell's centre is the mean energy of the middle 80% of its filled states, over all its element's atoms, and its marks are the means around their 10% and 90% points. Its count includes its share of the bonds, so a formally empty shell has one too.", "In our tests against measurement (in arXiv:1505.05245 and arXiv:2007.11150), r²SCAN put the d states of Zn and Cd 1.6 to 3.2 eV too high.", "Energies are from the Fermi level, and states are counted down to −12 eV, or −17 for Zn 3d and Al 3p. A shell may have gaps between its marks, so its centre is a mean and needn't be a level. Weight in a distant band can pull a mark far out, and the centre too.", "Densities of states are of both spins, and are converged to about 5%, except beside narrow peaks and in dips. Those at the Fermi level are averaged over about 0.1 eV, so beside a steep edge they take in its tail.", "These states are calculated without spin–orbit coupling, which would split Au 5d."], "caution": "Some of these results are doubtful; see the notes after them.", "structure": {"cell": {"a": 13.211, "b": 7.368, "c": 6.634, "beta": 97.26}, "sites": [["Au", "4i", 0.1242, 0, 0.3482], ["Au", "4i", 0.4612, 0, 0.2855], ["Au", "8j", 0.1085, 0.3003, 0.0768], ["Au", "8j", 0.1902, 0.2183, 0.6973], ["Zn", "2a", 0, 0, 0], ["Zn", "4i", 0.2356, 0, 0.037], ["Zn", "4i", 0.33, 0, 0.5725], ["Al", "4h", 0, 0.2065, 0.5]], "relaxed_in": "r²SCAN", "starting_structure": "a calculated one from the Alexandria database"}, "values": {"filled_shells": {"Au 5d": {"electrons_per_atom": 9.7, "centre_eV": -4.98, "lower_mark_eV": -6.9, "upper_mark_eV": -3.3}, "Zn 3d": {"electrons_per_atom": 10.0, "centre_eV": -7.75, "lower_mark_eV": -8.1, "upper_mark_eV": -6.6}, "Al 3p": {"electrons_per_atom": 2.5, "centre_eV": -4.31, "lower_mark_eV": -8.1, "upper_mark_eV": -0.7}}, "states_at_the_fermi_level_per_eV_per_atom": 0.25, "mean_states_per_eV_per_atom_in_ranges_from_the_fermi_level": {"−1.5 to 0 eV": 0.29, "−0.3 to 0 eV": 0.26, "0 to 0.3 eV": 0.23, "0 to 1.5 eV": 0.24}, "shares_at_the_fermi_level_percent": {"Au 5d": 17, "Al 3p": 13, "Zn 3d": 1, "the rest": 70}, "states_at_the_fermi_level_per_eV_per_atom_of_its_element": {"Au 5d": 0.067, "Zn 3d": 0.005, "Al 3p": 0.31}}, "ground_state": {"method": "r²SCAN", "program": "our DFT code", "energy_above_hull_meV_per_atom": 20, "magnetic_order": "none"}, "notes_on_the_results": {"notes": ["Within 1.5 eV of the Fermi level the density of states, per eV and atom and averaged over about 0.1 eV, is highest (0.32) at −1.35 eV. Within 1.5 eV of the Fermi level it is lowest (0.22) at +0.85 eV.", "The rest of the states lies in shells that aren't named, such as most elements' outer s, or in no orbital, as between the atoms. At the Fermi level it is so large that the named shells are a poor description. Most metals' empty p shells aren't projected on, so their neighbours' counts and shares take in part of that weight."]}, "run_times": {"this_property": ["Our DFT code, r²SCAN single point with density of states (19 atoms, 6×6×6 k-mesh, 10×10×10 k-mesh for the density of states): 1.8 min on 16 vCPUs (Intel Xeon)."]}}